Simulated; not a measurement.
{"step": "IrCp(CO)2* + H* → Ir(CO)2* + CpH*", "abbreviations": {"CpH": "cyclopentadiene, C5H6", "Cp": "cyclopentadienyl, C5H5"}, "face": "Ir(111)", "about": "Part of a network of reactions for the thermal atomic layer deposition of Ir on itself. The slab was cut from the crystal at rev-vdW-DF2's lattice (a = 3.859 Å), and is 11.1 Å thick, with its lowest 67% of atoms held. In rev-vdW-DF2's tests of this slab with Cl, CO and an adatom, a finer k-mesh than the energies' moved an energy of adsorption by up to 0.02 eV (1.0%), a wider cell (where the site was the same) by 0.05 eV (2.3%), and more held layers by 0.06 eV (2.9%), where the percentages are of those energies' mean size.", "method": "Plane-wave PAW DFT in our DFT code. rev-vdW-DF2 made the structures and vibrations, from starts that learned potentials proposed, and r²SCAN+rVV10, optB88-vdW and RPBE are single points on those structures. optB88-vdW is close kin to rev-vdW-DF2, so their agreement shows little, and RPBE has no dispersion, so it binds large fragments too weakly. A star marks what is adsorbed. Each fragment is alone in its cell on a clean face, where a film that grows is crowded and rough. Energies are electronic, with no zero-point energy unless they say so. The slab is Ir150, with its lowest 100 atoms held, in a cell of 1.61 nm² by 30 Å, with a dipole correction. Its k-mesh is 2×2 shifted for structures and 3×3 shifted for energies, which are extrapolated from a Gaussian smearing of 0.2 eV. Each energy had a search for lower electronic states. rev-vdW-DF2's also tested for a magnet, and the other methods have spin only where it found one. Wavenumbers are with the slab held still, so by the reduced mass the stretch of a bond to one of its atoms is too low, by up to about half where that atom is much the lighter. Reactants and products are each at their lowest found, and apart, from runs that aren't among those timed here. For a metal complex that any cycle doses, a whole silane, H2, O2, O3 and N2O, that is only among the forms in which it lands from the gas. Atoms count as bonded within 1.22 times the sum of their covalent radii plus 0.1 Å, and hollows of different stacking aren't told apart.", "search": "The learned potential PET-MAD began 64 scans, and refined the lowest. Another learned potential climbed from 32 copies of the lowest tops. DFT tried 2 of the lowest paths, and a lower one may exist. Moves between sites and conformers are taken to be faster than the step. One calculator jumped between all these structures, which is the likely cause of any warning on its trajectory's energy.", "known_errors": ["Against 15 barriers of small molecules on Ru, Rh, Ir and NiAl, derived from measurements (three are those of functionals that match molecular beams, one of them RPBE), the mean absolute error was 0.41 eV (46% of the mean size) in rev-vdW-DF2, 0.50 (55%) in r²SCAN+rVV10, 0.35 (39%) in optB88-vdW and 0.16 (18%) in RPBE. On average rev-vdW-DF2 put the 7 from the gas 0.56 eV (77%) too low, the 5 splittings on the surface 0.29 eV (31%) too low and the 3 recombinations 0.28 eV (22%) too high. In rev-vdW-DF2, 29 differences between them of over 0.2 eV (0.87 on average) were 58% off, and 86% had the right sign. So rev-vdW-DF2 missed our pass mark (0.2 eV and 25%, with differences under 50% off and 85% right in sign). RPBE met it. Trends between faces are barely tested. No measured case had a halogen, a precursor or a large ligand, or was on Mo or a silicide.", "In all 26 whole reactions that were checked against tabulated enthalpies (of metal halides, carbonyls and RuO₄), all four methods put the way from the gaseous precursor to the film too far uphill, by a mean 1.6 to 1.9 eV a molecule (47% to 57% of the mean size). Their spread doesn't show this error, and how it's shared among the steps is unknown.", "A random 162 steps were searched again on PET-MAD alone, about three times as hard and from another seed. In rev-vdW-DF2 its top was over 0.1 eV lower (about 14% of a typical barrier) in 24, and that much higher in 11. Only 10 of the lower ones were converged saddles that lead to the products, and those were at most 0.5 eV lower.", "As a test of the program alone, VASP made r²SCAN+rVV10 single points on the same structures for 1099 steps of smaller fragments without spin. Its barriers differed from our DFT code's by a mean 0.004 eV (0.6% of their mean size), and by at most 0.03."], "outcome": "The top is a saddle that was converged on DFT's forces, with a negative curvature along its mode. DFT relaxations from its two sides gave the structures before and after it. Those could stop at 0.05 eV/Å, so either may be a shelf and no true minimum. It's the highest point of a path of several stages, not all of which DFT followed.", "top_above_the_reactants_eV": {"r²SCAN+rVV10": 1.38, "optB88-vdW": 1.19, "RPBE": 1.15}, "reaction_energy_eV": {"rev-vdW-DF2": 0.15, "r²SCAN+rVV10": 0.22, "optB88-vdW": 0.06, "RPBE": -0.19, "range": "0.41 eV, 265% of their mean size (0.16 eV without RPBE)", "signs": "differ, but only by RPBE's"}, "rates": {"about": "By transition-state theory, at kT/h over the highest in free energy of the top and the two sides, with no tunnelling, diffusion or count of equivalent paths. Where two fragments meet, a constant is per site, and is to be multiplied by both coverages. The adsorbate's atoms vibrate harmonically on a rigid slab, with imaginary modes and those under 50 cm⁻¹ raised to that, which understates the entropy of what is loosely bound.", "°C": [200, 300, 400], "forward": {"rev-vdW-DF2_zero_point_change_to_the_top_eV": -0.08, "rev-vdW-DF2_prefactor_over_the_top_at_300_°C_per_s": "1.7e+13", "log10_rate_constant_per_s": {"rev-vdW-DF2": [1.0, 3.2, 4.8], "r²SCAN+rVV10": [-0.6, 1.9, 3.6], "optB88-vdW": [1.4, 3.6, 5.0], "RPBE": [1.8, 3.9, 5.3], "range": [2.4, 2.0, 1.7], "range_without_RPBE": [2.0, 1.7, 1.4]}}, "backward": {"rev-vdW-DF2_zero_point_change_to_the_top_eV": -0.22, "rev-vdW-DF2_prefactor_over_the_top_at_300_°C_per_s": "3.6e+12", "log10_rate_constant_per_s": {"rev-vdW-DF2": [3.4, 5.0, 6.2], "r²SCAN+rVV10": [2.5, 4.4, 5.7], "optB88-vdW": [2.9, 4.6, 5.9], "RPBE": [0.5, 2.7, 4.2], "range": [2.9, 2.3, 2.0], "range_without_RPBE": [0.9, 0.6, 0.5]}}}, "in_rev-vdW-DF2": {"apart": {"IrCp(CO)2*": "Ir to 3 Ir; C to 1 Ir (×5)", "H*": "H to 1 Ir", "Ir(CO)2*": "Ir to 3 Ir", "CpH*": "C to 1 Ir (×4)"}, "along_the_path": {"before": {"eV_against_the_top_on_the_structures_mesh": -0.59, "parting_Ir1–C4_Å": 2.23, "forming_C2–H16_Å": 2.8, "bonded": "Ir to 4 Ir; C to 1 Ir (×4); H to 1 Ir"}, "top": {"eV_against_the_top_on_the_structures_mesh": 0.0, "parting_Ir1–C4_Å": 2.18, "forming_C2–H16_Å": 1.62, "bonded": "Ir to 3 Ir; C to 1 Ir (×3); H to 1 Ir"}, "after": {"eV_against_the_top_on_the_structures_mesh": -0.71, "parting_Ir1–C4_Å": 2.19, "forming_C2–H16_Å": 1.1, "bonded": "Ir to 3 Ir; C to 1 Ir (×3)"}}, "at_the_top": {"bonds_to_the_slab_Å": {"Ir1–Ir(s)": [2.62, 2.63, 2.82], "C8–Ir(s)": [2.21], "C10–Ir(s)": [2.15], "C12–Ir(s)": [1.99], "H16–Ir(s)": [1.72]}, "own_bonds_Å": {"Ir1–C4": 2.18, "C2–C4": 1.47, "Ir1–C6": 2.38, "C4–C6": 1.44, "C6–C8": 1.49, "C2–C10": 1.46, "C8–C10": 1.51, "Ir1–C12": 2.04, "C12–O13": 1.18, "Ir1–C14": 1.88, "C14–O15": 1.16}, "bader_charge_e": -0.07, "bader_charges_e": {"Ir1": 0.4, "C2": -0.03, "C4": -0.09, "C6": -0.08, "C8": -0.1, "C10": -0.1, "C12": 0.84, "O13": -1.09, "C14": 0.95, "O15": -1.1}, "work_function_eV": {"clean": 5.75, "with_it": 5.17}, "d_band_centre_of_the_bonded_atoms_when_clean_eV": -2.13, "largest_move_of_a_slab_atom_Å": 0.21, "wavenumbers_cm-1": "821i 44 56 62 70 84 137 145 161 188 237 246 334 389 409 426 451 467 486 521 525 565 662 744 753 767 795 825 865 903 912 941 965 1027 1034 1182 1211 1258 1290 1327 1378 1790 1991 2921 2969 3079 3089 3099", "structure_Å": "Ir1 0.00 0.00 2.17; C2 -1.33 2.61 2.87; H3 -2.30 2.80 3.33; C4 -0.35 1.71 3.48; H5 -0.51 1.31 4.49; C6 0.94 2.04 2.94; H7 1.88 1.72 3.39; C8 0.86 3.32 2.18; H9 1.50 4.10 2.64; C10 -0.61 3.65 2.14; H11 -0.89 4.68 2.43; C12 1.83 -0.92 2.19; O13 2.55 -1.19 3.09; C14 -0.72 -1.20 3.43; O15 -1.19 -1.95 4.17; H16 -2.12 1.73 1.75; Ir(s) 1.73 -1.04 0.20; Ir(s) 0.37 1.34 -0.05; Ir(s) -1.06 -1.08 0.02; Ir(s) 1.68 3.66 0.16; Ir(s) -1.02 3.72 0.04; Ir(s) -2.39 1.36 0.10"}}, "notes": ["Whatever has over nine atoms other than H is in a wider cell than the rest. Each energy is taken against its own cell's clean slab."], "doubts": ["Some of these results are doubtful; see the notes after them."], "notes_on_the_results": {"doubts": ["IrCp(CO)2* has a ring that lies on the slab, and holds its Ir by only one carbon, so it's well on the way to splitting."]}, "run_times": ["a search for a fragment's poses with the learned potential PET-MAD (165 atoms): 2,507 s on 16 vCPUs (AMD EPYC).", "a search for a step's saddles with the learned potential PET-MAD (166 atoms): 10,700 s on 16 vCPUs (AMD EPYC).", "rev-vdW-DF2 search for a saddle and its ends in our DFT code, with the learned potential PET-MAD choosing the steps (166 atoms): 8,897 s on 16 vCPUs (AMD EPYC).", "rev-vdW-DF2 relaxation of a slab in our DFT code (150 atoms): 177 s on 16 vCPUs (AMD EPYC).", "a run of our DFT code that needed more memory, 2 runs (150 to 166 atoms): 260 to 441 s each on 16 vCPUs (AMD EPYC).", "rev-vdW-DF2 single point on a slab in our DFT code, with a search for lower electronic states, 2 runs (150 to 166 atoms): 717 to 962 s each on 32 vCPUs (AMD EPYC).", "r²SCAN+rVV10 single point on a slab in our DFT code, with a search for lower electronic states, 2 runs (150 to 166 atoms): 475 to 1,034 s each on 16 vCPUs (AMD EPYC).", "optB88-vdW single point on a slab in our DFT code, with a search for lower electronic states, 2 runs (150 to 166 atoms): 189 to 261 s each on 16 vCPUs (AMD EPYC).", "RPBE single point on a slab in our DFT code, with a search for lower electronic states, 2 runs (150 to 166 atoms): 123 to 348 s each on 16 vCPUs (AMD EPYC).", "rev-vdW-DF2 single point on a slab in our DFT code, with a search for lower electronic states (150 atoms): 111 s on 16 vCPUs (AMD EPYC).", "searches for saddles and their ends with a learned potential, and not DFT (166 atoms): 22 s on one shared H100.", "rev-vdW-DF2 force constants of an adsorbate by finite differences in our DFT code, 3 runs (166 atoms): 2,435 to 3,605 s each on 16 vCPUs (AMD EPYC)."]}